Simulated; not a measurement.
{"formula": "HfZr2Ni4As4", "space_group": "Pm", "property": "band gap", "method": {"name": "HSE06, without phonons or spin–orbit coupling, but for the values that name the coupling", "program": "dft", "known_error": "In our tests HSE06 closed several narrow gaps, of up to 0.3 eV, and an optical one of 0.75 eV. A zero can also be false where the real crystal has a lower symmetry."}, "structure": {"cell": {"a": 6.433, "b": 3.808, "c": 7.194, "beta": 90.11}, "sites": [["Hf", "1a", 0, 0, 0], ["Zr", "1b", 0.0476, 0.5, 0.6223], ["Zr", "1b", 0.5397, 0.5, 0.4856], ["Ni", "1a", 0.3704, 0, 0.7516], ["Ni", "1a", 0.8843, 0, 0.3668], ["Ni", "1b", 0.1393, 0.5, 0.246], ["Ni", "1b", 0.6655, 0.5, 0.8675], ["As", "1a", 0.2591, 0, 0.4105], ["As", "1a", 0.75, 0, 0.6883], ["As", "1b", 0.2966, 0.5, 0.9399], ["As", "1b", 0.7613, 0.5, 0.1826]], "relaxed_in": "r²SCAN", "starting_structure": "a calculated one from the Open Quantum Materials Database"}, "values": {"band_gap_eV": 0.0, "band_gap_with_spin_orbit_eV": 0.0}, "ground_state": {"method": "r²SCAN", "program": "dft", "energy_above_hull_meV_per_atom": 32, "band_gap_eV": 0.0, "band_gap_with_spin_orbit_eV": 0.0, "magnetic_order": "none"}, "notes_on_the_results": {"notes": ["The valence and conduction bands overlap, by at least 0.60 eV.", "When HSE06 is made self-consistent with spin–orbit coupling, any gap is still under 0.05 eV."]}, "run_times": {"this_property": ["HSE06 single point with band energies (11 atoms, 105 k-points, bands at 14 k-points): 48 s on 16 vCPUs (AMD EPYC).", "HSE06+SOC single point with band energies (11 atoms, 105 k-points, bands at 4 k-points): 5.0 min on 32 vCPUs (AMD EPYC).", "Together these used 2.9 vCPU-hours."]}}